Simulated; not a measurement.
{"formula": "Tl3Y2ScS6", "space_group": "C2/m", "property": "effective masses", "method": {"name": "r²SCAN+rVV10 without spin–orbit coupling or phonons, as the bare bands' conductivity masses, averaged over each edge's carriers at 300 K", "program": "The DFT code and BoltzTraP2 26.3.1", "known_error": "In our tests against HSE06 with spin–orbit coupling, r²SCAN's mean masses were 8% off for the electrons of 12 semiconductors and 13% off for the holes of nine, which were mostly too light."}, "notes": ["A carrier's mass is the harmonic mean over directions.", "The distance to the next band is the least at one k-point, among the states within 0.1 eV of the edge.", "Spin–orbit coupling on its heavy atoms can change the masses markedly.", "Coordinates of k are in the reciprocal axes of the conventional cell.", "The remaining notes are on the crystal's structure and ground state.", "The gap in r²SCAN+rVV10 is typically 20 to 30% too narrow, by our tests.", "With spin–orbit coupling a gap in r²SCAN+rVV10 is usually too narrow, so it needn't be nearer the real one than the gap without."], "structure": {"cell": {"a": 6.795, "b": 11.76, "c": 7.781, "beta": 106.9}, "sites": [["Tl", "2a", 0, 0, 0], ["Tl", "4g", 0, 0.3309, 0], ["Y", "4h", 0, 0.1666, 0.5], ["Sc", "2d", 0, 0.5, 0.5], ["S", "4i", 0.246, 0, 0.6991], ["S", "8j", 0.2253, 0.3401, 0.6956]], "relaxed_in": "r²SCAN+rVV10", "starting_structure": "a calculated one from the Alexandria database"}, "values": {"electron_mass_mₑ": 0.95, "electron_masses_by_direction_mₑ": {"at 7° from the normal to the ab plane": 0.79, "at 7° from a": 1.0, "along b": 1.1}, "electron_density_of_states_mass_mₑ": 1.6, "effective_density_of_conduction_states_at_300_K_per_cm3": 5e+19, "conduction_bottom_at": "zone-boundary point k = (0, 1, 0)", "distance_to_the_next_conduction_band_eV": 0.12, "hole_mass_mₑ": 0.36, "hole_masses_by_direction_mₑ": {"normal to the ab plane": 0.19, "along a": 0.63, "along b": 0.64}, "hole_density_of_states_mass_mₑ": 0.41, "effective_density_of_valence_states_at_300_K_per_cm3": 6.7e+18, "valence_top_at": "zone-boundary point k = (0, 0, 0.5)", "distance_to_the_next_valence_band_eV": 1.03}, "ground_state": {"method": "r²SCAN+rVV10", "program": "dft", "energy_above_hull_meV_per_atom": 8, "magnetic_order": "none"}, "run_times": {"this_property": ["r²SCAN+rVV10 single point with band energies, 6 runs (12 atoms, 32 k-points): from 5 s (bands at 98 k-points) to 28 s (bands at 320 k-points) on 16 vCPUs, summing to 82 s.", "BoltzTraP2, band interpolation and Boltzmann transport (12 atoms, 4 bands, 658 irreducible k-points): 25 s on 4 vCPUs (AMD EPYC).", "Together these used 24 vCPU-minutes."]}}